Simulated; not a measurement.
{"formula": "Zr2FeIr3Si4", "space_group": "P-4m2", "property": "orbital make-up of the electronic states", "method": {"name": "r²SCAN, with Löwdin's projections of the states", "program": "our DFT code", "known_error": "In our tests on 61 crystals, our DFT code and VASP agreed within 0.05 eV on a centre and 1 point on a share nine times in ten, but another choice of orbitals often changes a share by 10 to 60% of itself, and typically moves a centre by 0.1 eV, or by 0.3 for an early metal's d and 0.7 for a metal's p."}, "notes": ["Our DFT code projects the states on free atoms' orbitals, made orthogonal by Löwdin's method, and our own script averages over energy, so counts and shares are approximate.", "A shell's centre is the mean energy of the middle 80% of its filled states, over all its element's atoms, and its marks are the means around their 10% and 90% points. Its count includes its share of the bonds, so a formally empty shell has one too.", "Energies are from the Fermi level, and states are counted down to −12 eV, or −17 for Zr 4d and Si 3p. A shell may have gaps between its marks, so its centre is a mean and needn't be a level. Weight in a distant band can pull a mark far out, and the centre too.", "Densities of states are of both spins, and are converged to about 5%, except beside narrow peaks and in dips. Those at the Fermi level are averaged over about 0.1 eV, so beside a steep edge they take in its tail.", "The rest of the states lies in shells that aren't named, such as most elements' outer s, or in no orbital, as between the atoms. Most metals' empty p shells aren't projected on, so their neighbours' counts and shares take in part of that weight.", "These states are calculated without spin–orbit coupling, which would split Ir 5d.", "The remaining notes are on the crystal's structure and ground state.", "r²SCAN puts the magnetic metals Cr, Fe and Co too low in energy beside many of their compounds, so one that has been made can seem unstable, most of all where that element is among its competing phases.", "r²SCAN can give a metal moments that are too large, or that the real one lacks, and can choose the wrong order."], "caution": "The crystal's structure or ground state is in some doubt; see the notes after the results.", "structure": {"cell": {"a": 3.938, "c": 9.944}, "sites": [["Zr", "2g", 0, 0.5, 0.2369], ["Fe", "1a", 0, 0, 0], ["Ir", "1b", 0.5, 0.5, 0], ["Ir", "2g", 0, 0.5, 0.6337], ["Si", "1c", 0.5, 0.5, 0.5], ["Si", "1d", 0, 0, 0.5], ["Si", "2g", 0, 0.5, 0.8677]], "relaxed_in": "r²SCAN", "starting_structure": "a calculated one from the Alexandria database"}, "values": {"filled_shells": {"Zr 4d": {"electrons_per_atom": 3.0, "centre_eV": -2.38, "lower_mark_eV": -6.7, "upper_mark_eV": -0.3}, "Fe 3d": {"electrons_per_atom": 6.9, "centre_eV": -2.07, "lower_mark_eV": -4.4, "upper_mark_eV": -0.4}, "Ir 5d": {"electrons_per_atom": 8.1, "centre_eV": -3.73, "lower_mark_eV": -6.3, "upper_mark_eV": -1.5}, "Si 3p": {"electrons_per_atom": 2.9, "centre_eV": -4.36, "lower_mark_eV": -7.5, "upper_mark_eV": -1.0}}, "states_at_the_fermi_level_per_eV_per_atom": 0.44, "mean_states_per_eV_per_atom_in_ranges_from_the_fermi_level": {"−1.5 to 0 eV": 0.68, "−0.3 to 0 eV": 0.61, "0 to 0.3 eV": 0.38, "0 to 1.5 eV": 0.46}, "shares_at_the_fermi_level_percent": {"Zr 4d": 36, "Ir 5d": 20, "Fe 3d": 19, "Si 3p": 16, "the rest": 10}, "states_at_the_fermi_level_per_eV_per_atom_of_its_element": {"Zr 4d": 0.79, "Fe 3d": 0.81, "Ir 5d": 0.28, "Si 3p": 0.17}}, "ground_state": {"method": "r²SCAN", "program": "our DFT code", "energy_above_hull_meV_per_atom": 76, "magnetic_order": "antiferromagnetic"}, "notes_on_the_results": {"notes": ["Within 1.5 eV of the Fermi level the density of states, per eV and atom and averaged over about 0.1 eV, is highest (0.78) at −0.40 eV. Within 1.5 eV of the Fermi level it is lowest (0.39) at +0.20 eV.", "The remaining notes are on the crystal's structure and ground state.", "In its magnetic order, a distortion shifts atoms by up to 0.01 Å, which is averaged out in the structure that is given."]}, "run_times": {"this_property": ["Our DFT code, r²SCAN single point with density of states (20 atoms, 180 k-points, 1,071-point k-mesh for the density of states, spin-polarised): 3.1 min on 16 vCPUs (Intel Xeon)."]}}